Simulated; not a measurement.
{"formula": "Zr3Ni4Bi2Sb2", "space_group": "I-42m", "property": "elastic stiffness", "method": {"name": "r²SCAN, from the stresses under strains of about 1% with the atoms relaxed, at 0 K", "program": "dft", "known_error": "In our tests of r²SCAN on semiconductors and insulators without moments, the bulk modulus was typically 6% from the measured one (167 crystals), and the shear modulus 4%, mostly too high (57)."}, "notes": ["The constants are the independent ones, in Voigt's notation, with x along a and y in the plane of a and b.", "The first three moduli are a polycrystal's, as Hill's means of Reuss's and Voigt's bounds, and they give the sound speeds and the Debye temperature. The hydrostatic bulk modulus is a single crystal's, in the limit of zero pressure. The minimum conductivity is Cahill's estimate of what vibrations alone would carry in the same solid fully disordered, at high temperature, and isn't the crystal's.", "An elastically stable crystal can still have unstable vibrations.", "The values leave out spin–orbit coupling."], "caution": "The crystal's structure or ground state is in some doubt; see the notes after the results.", "values": {"bulk_modulus_GPa": 111, "shear_modulus_GPa": 63.3, "young_modulus_GPa": 160, "poisson_ratio": 0.26, "elastically_stable": true, "elastic_constants_GPa": {"C11": 206, "C12": 64.6, "C13": 65.0, "C33": 200, "C44": 58.2, "C66": 61.9}, "density_g_per_cm3": 8.53, "hydrostatic_bulk_modulus_GPa": 111, "bulk_modulus_bounds_GPa": [111, 111], "shear_modulus_bounds_GPa": [63.1, 63.5], "universal_anisotropy_index": 0.03, "bulk_over_shear_modulus": 1.76, "young_moduli_along_x_y_z_GPa": [175, 175, 169], "linear_compressibilities_along_x_y_z_per_TPa": [2.96, 2.96, 3.07], "longitudinal_sound_speed_km_per_s": 4.79, "transverse_sound_speed_km_per_s": 2.73, "mean_sound_speed_km_per_s": 3.03, "debye_temperature_K": 328, "minimum_lattice_thermal_conductivity_W_per_m_K": 0.76}, "structure": {"cell": {"a": 6.155, "c": 12.026}, "sites": [["Zr", "2a", 0, 0, 0], ["Zr", "4d", 0, 0.5, 0.25], ["Ni", "8i", 0.2365, 0.2365, 0.1256], ["Bi", "4e", 0, 0, 0.2686], ["Sb", "4c", 0, 0.5, 0]], "relaxed_in": "r²SCAN", "starting_structure": "a calculated one from the Open Quantum Materials Database"}, "ground_state": {"method": "r²SCAN", "program": "dft", "energy_above_hull_meV_per_atom": 20, "magnetic_order": "none"}, "notes_on_the_results": {"notes": ["The remaining notes are on the crystal's structure and ground state.", "The crystal lies 20 meV per atom above another structure of this formula, one from OQMD in space group I-42m too but with its atoms arranged differently.", "Without spin–orbit coupling, a narrow gap in r²SCAN of a compound of Sb, Te, Hg or Tl can be too wide as well as too narrow."]}, "run_times": {"this_property": ["r²SCAN relaxation in a fixed cell for the elastic constants, 5 runs (11 atoms, 245 k-points): from 10 s (1 step) to 42 s (4 steps) on 16 vCPUs (AMD EPYC), summing to 2.4 min."]}}